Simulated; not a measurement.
{"material": "amorphous Ge₄₄Sb₁₄Te₃₁Se₁₁", "nominal_atomic_percent": {"Ge": 44.0, "Sb": 14.0, "Se": 11.0, "Te": 31.0}, "how_its_cells_were_made": "A learned potential (a NEP) cooled 6 melts of about 100 atoms (starting temperature 1200 K) at 0.7 K/ps, under 0.3 GPa, and another, PET-MAD, annealed them. VASP, in r²SCAN+rVV10 without spin, then relaxed each glass's atoms and volume at 0 K. The melts were cooled under a load, which was chosen to bring six trial glasses near their measured densities. So fast a quench leaves more disorder than a real glass has, and the composition may really crystallise or unmix.", "cell": "Number 5 of 6. One cell's values scatter about the glass's.", "atoms_in_the_cell": {"Ge": 44, "Sb": 14, "Se": 11, "Te": 31}, "structure": {"method": "A learned potential's quench, last relaxed in r²SCAN+rVV10 by our DFT code.", "cubic_cell_side_angstrom": 14.345, "positions_angstrom": {"Ge": [[4.25, 3.38, 1.27], [8.14, 8.85, 9.63], [7.56, 9.6, 2.65], [13.97, 12.52, 3.0], [12.24, 7.08, 3.0], [0.07, 8.24, 3.37], [11.3, 8.19, 13.02], [1.43, 5.86, 6.62], [3.83, 10.16, 14.19], [4.0, 10.16, 10.4], [3.16, 3.8, 13.41], [0.32, 0.33, 13.68], [5.95, 3.43, 4.51], [0.65, 9.19, 1.02], [4.21, 3.72, 9.72], [5.58, 1.26, 0.75], [7.48, 6.4, 13.9], [7.75, 11.44, 9.25], [4.47, 11.68, 1.71], [8.66, 3.38, 11.43], [8.8, 2.24, 1.42], [5.7, 6.41, 11.97], [8.6, 7.62, 1.54], [1.25, 8.32, 7.43], [3.7, 0.32, 4.3], [12.71, 6.41, 12.05], [12.06, 4.66, 2.46], [11.25, 0.39, 0.06], [10.03, 0.64, 5.37], [13.42, 4.06, 0.45], [14.27, 2.77, 11.17], [7.2, 9.98, 6.47], [14.25, 9.04, 9.47], [0.95, 4.79, 2.51], [9.7, 4.04, 2.9], [2.44, 10.91, 12.25], [5.8, 12.65, 13.02], [11.51, 11.72, 3.91], [12.91, 12.51, 6.7], [0.82, 2.79, 13.47], [9.93, 3.13, 5.18], [12.2, 4.11, 11.33], [5.92, 8.69, 10.96], [10.98, 8.36, 1.18]], "Sb": [[9.33, 13.6, 8.82], [2.27, 12.41, 6.74], [8.34, 13.81, 12.91], [11.52, 9.07, 9.18], [4.86, 12.54, 5.49], [3.61, 2.97, 5.77], [3.54, 10.53, 3.95], [12.89, 0.99, 9.6], [11.93, 10.56, 11.7], [0.54, 1.98, 7.6], [11.94, 4.48, 6.44], [8.5, 6.23, 3.86], [2.39, 0.1, 8.79], [10.88, 7.08, 5.32]], "Se": [[3.0, 8.29, 0.99], [3.35, 5.89, 12.17], [14.32, 6.06, 13.79], [7.55, 7.82, 7.53], [12.0, 0.51, 6.66], [10.31, 13.83, 3.3], [8.17, 14.06, 6.56], [1.19, 11.55, 1.43], [12.69, 13.93, 12.52], [13.59, 6.69, 9.85], [2.34, 2.81, 2.64]], "Te": [[5.37, 12.46, 10.22], [7.52, 0.99, 10.66], [2.36, 13.53, 12.39], [3.45, 14.09, 1.66], [13.6, 3.51, 4.28], [7.28, 3.72, 14.05], [14.13, 9.59, 5.64], [1.29, 4.05, 9.35], [7.07, 12.04, 1.84], [5.7, 8.72, 4.33], [11.37, 10.96, 1.26], [4.08, 5.59, 7.14], [5.43, 5.26, 2.68], [14.05, 12.7, 9.28], [13.52, 0.56, 1.72], [9.26, 9.93, 4.58], [6.34, 9.88, 13.31], [4.82, 1.59, 7.95], [9.25, 6.89, 12.01], [4.31, 1.95, 12.02], [1.05, 14.16, 4.74], [6.85, 4.94, 10.06], [9.1, 11.36, 11.71], [2.11, 6.68, 4.09], [7.74, 3.94, 6.39], [11.11, 3.17, 13.57], [0.46, 9.21, 12.25], [6.87, 1.32, 3.22], [3.58, 9.58, 7.86], [10.63, 11.2, 7.51], [10.6, 3.63, 9.33]]}}, "density": {"method": "The volume that VASP's r²SCAN+rVV10 gave after the learned potential's quench.", "known_error": "It was about 4% under the measured density in 32 chalcogenide glasses and films.", "g_per_cm3": 5.47}, "thermal_conductivity": {"method": "Calculated by the harmonic theory of Allen and Feldman, in r²SCAN+rVV10 without spin, by our plane-wave PAW DFT code. That relaxed the cell's atoms again at its volume, to 0.003 eV/Å, and found its force constants by perturbation theory, at 300 eV and Γ. They were interpolated to 4×4×4 wavevectors. The long-ranged forces of the Born charges are left out in this cell, where the filled and empty levels at that k-point, which may be a defect's, lie within 0.5 eV, and the levels there are smeared by 0.05 eV. A mode's diffusivity sums its couplings to the others by the heat flux, and we gave that sum's delta function a Gaussian's standard deviation of 0.35 meV, which is four spacings of the lower half of the modes. The modes have Bose–Einstein statistics, and the structure is frozen at every temperature. Anharmonicity, the long free paths of sound waves, any electrons' heat and a film's interfaces are left out.", "known_error": "It usually reads low, and it failed its check on changes. For about 35 chalcogenide glasses and films at room temperature, it gave a median of about 0.75 of the measured value, and 0.6 to 1.15 for eight in ten. Most bulk selenides read about 0.7, as did Ge₂Sb₂Te₅, the best-measured film, while one laboratory's films and two Te-rich glasses mostly read high. It followed the changes among bulk Ge–Ga–Se glasses, but among like tellurides it did worse than assuming none. Other temperatures are unchecked, and many such glasses soften or crystallise below 600 K.", "at_300_k_w_per_m_k": 0.171, "along_x_y_and_z_at_300_k_w_per_m_k": [0.169, 0.169, 0.175], "by_temperature_w_per_m_k": {"100 K": 0.158, "150 K": 0.166, "200 K": 0.169, "250 K": 0.17, "300 K": 0.171, "400 K": 0.172, "500 K": 0.173, "600 K": 0.173}}, "run_times": ["r²SCAN+rVV10 relaxation, perturbation theory and Allen–Feldman sums in our DFT code (100 atoms): 653 s on 16 vCPUs (AMD EPYC)."]}